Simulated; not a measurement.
{"formula": "RbBaPaSe4", "space_group": "I4mm", "property": "Bader charges", "method": {"name": "r²SCAN+rVV10, with Bader's analysis of the density", "program": "our DFT code", "known_error": "In our tests on over 100 crystals, our DFT code's and VASP's mean charges of an element differed by 0.01 e in the median, and by about 0.3 e at most, in perchlorates, where our DFT code's match a calculation with all the electrons."}, "notes": ["A Bader charge is not an oxidation state: in a salt it's usually smaller, and in an alloy it also counts how the atoms share the space.", "Our own script averages the atoms' charges, and gives any maximum of the density on a bond between two like atoms of a non-metal or metalloid to those atoms.", "The values leave out spin–orbit coupling.", "The remaining notes are on the crystal's structure and ground state.", "Few compounds of Pa have been made, so a missing competing phase is likelier than usual.", "The gap in r²SCAN+rVV10 is typically 20 to 30% too narrow, by our tests.", "With spin–orbit coupling a gap in r²SCAN+rVV10 is usually too narrow, so it needn't be nearer the real one than the gap without."], "values": {"mean_charges_e": {"Rb": 0.82, "Ba": 1.53, "Pa": 2.14, "Se": -1.12}, "mean_basin_volumes_Å3": {"Rb": 29.6, "Ba": 31.6, "Pa": 19.3, "Se": 41.0}}, "structure": {"cell": {"a": 5.454, "c": 16.551}, "sites": [["Rb", "2a", 0, 0, 0], ["Ba", "2a", 0, 0, 0.2815], ["Pa", "2a", 0, 0, 0.6382], ["Se", "2a", 0, 0, 0.4761], ["Se", "2a", 0, 0, 0.8025], ["Se", "4b", 0, 0.5, 0.1472]], "relaxed_in": "r²SCAN+rVV10", "starting_structure": "a calculated one from the Alexandria database"}, "ground_state": {"method": "r²SCAN+rVV10", "program": "our DFT code", "energy_above_hull_meV_per_atom": 45, "magnetic_order": "none"}, "run_times": {"this_property": ["Our DFT code, r²SCAN+rVV10 single point with Bader charges (7 atoms, 147 k-points): 43 s on 4 vCPUs (Intel Xeon)."]}}